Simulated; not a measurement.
{"formula": "Li5Ti2V5O12", "space_group": "P1", "property": "Bader charges", "method": {"name": "r²SCAN+U (U = 1.4 eV on Ti and 1 eV on V), with Bader's analysis of the density", "program": "our DFT code", "known_error": "In our tests on over 100 crystals, our DFT code's and VASP's mean charges of an element differed by 0.01 e in the median, and by about 0.3 e at most, in perchlorates, where our DFT code's match a calculation with all the electrons."}, "notes": ["Sites are numbered by element in the order of the structure's list, and are given only where an element's atoms differ by 0.05 e or more.", "A Bader charge is not an oxidation state: in a salt it's usually smaller, and in an alloy it also counts how the atoms share the space.", "Our own script averages the atoms' charges, and gives any maximum of the density on a bond between two like atoms of a non-metal or metalloid to those atoms.", "The remaining notes are on the crystal's structure and ground state.", "In our tests on oxides, the gap in r²SCAN with a U missed measured ones by 0.5 eV on average, and was about as often too wide as too narrow.", "r²SCAN+U can choose the wrong magnetic order, or give one to a crystal that really has none.", "With a U, an order of the d orbitals can distort a crystal far more than it really does."], "values": {"mean_charges_e": {"Li": 0.9, "Ti": 2.25, "V": 1.62, "O": -1.43}, "charges_of_unlike_sites_e": {"Ti1": 2.28, "Ti2": 2.22, "V1": 1.68, "V2": 1.55, "V3": 1.55, "V4": 1.58, "V5": 1.76}, "mean_basin_volumes_Å3": {"Li": 2.8, "Ti": 6.9, "V": 8.8, "O": 12.2}}, "structure": {"cell": {"a": 5.07, "b": 5.115, "c": 9.84, "alpha": 84.71, "beta": 78.65, "gamma": 60.68}, "sites": [["Li", "1a", 0, 0, 0], ["Li", "1a", 0.0926, 0.3151, 0.7564], ["Li", "1a", 0.3273, 0.3178, 0.9998], ["Li", "1a", 0.4846, 0.0127, 0.5169], ["Li", "1a", 0.8251, 0.3403, 0.514], ["Ti", "1a", 0.4161, 0.6534, 0.7613], ["Ti", "1a", 0.9077, 0.6665, 0.256], ["V", "1a", 0.1515, 0.6692, 0.5149], ["V", "1a", 0.2388, 0.0038, 0.2623], ["V", "1a", 0.5791, 0.3244, 0.2553], ["V", "1a", 0.6715, 0.6537, 0.9995], ["V", "1a", 0.7544, 0.9934, 0.7539], ["O", "1a", 0.0535, 0.6641, 0.8748], ["O", "1a", 0.1399, 0.9761, 0.6384], ["O", "1a", 0.1808, 0.3548, 0.3823], ["O", "1a", 0.276, 0.6671, 0.1386], ["O", "1a", 0.3833, 0.9779, 0.8741], ["O", "1a", 0.4578, 0.3477, 0.6376], ["O", "1a", 0.5402, 0.6606, 0.3785], ["O", "1a", 0.6363, 0.9757, 0.1343], ["O", "1a", 0.6924, 0.3318, 0.8743], ["O", "1a", 0.7778, 0.6673, 0.6408], ["O", "1a", 0.8607, 0.9809, 0.3807], ["O", "1a", 0.9589, 0.3432, 0.1355]], "relaxed_in": "r²SCAN+U (U = 1.4 eV on Ti and 1 eV on V)", "starting_structure": "a calculated one from the Materials Project"}, "ground_state": {"method": "r²SCAN+U", "program": "our DFT code", "energy_above_hull_meV_per_atom": 3, "magnetic_order": "ferrimagnetic"}, "notes_on_the_results": {"notes": ["The remaining notes are on the crystal's structure and ground state.", "The crystal's relaxation began in space group C2 with 24 atoms in the primitive cell, and didn't keep that symmetry."]}, "run_times": {"this_property": ["Our DFT code, r²SCAN+U single point with Bader charges (24 atoms, 192 k-points, spin-polarised): 2.6 min on 16 vCPUs (Intel Xeon)."]}}